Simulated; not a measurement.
{"formula": "K2CdNp3O12", "space_group": "P-1", "property": "electric field gradients and quadrupole couplings", "method": {"name": "r²SCAN+U (U = 1 eV on Np)", "program": "dft", "known_error": "In our tests on 74 crystals, none a known magnet or with a U, 83 quadrupole couplings lay typically 10% from the measured ones, but small ones can be far off, and in four salts with nearly degenerate d orbitals Fe's Mössbauer splittings were mostly 1.6 to 3 times too large."}, "notes": ["The gradients are for atoms at rest. Vzz is the tensor's principal value of largest size. A coupling is the size of eQVzz/h, for the isotope's tabulated quadrupole moment Q (Stone, IAEA, INDC(NDS)-0833, 2021). A site's number counts its element's sites in the structure's order.", "Spin–orbit coupling is left out, which can move the gradients at and beside Np. In our tests it moved some heavy elements' by next to nothing, and Bi's in Bi₂Se₃ by over half.", "The gradients are those of the magnetic state, whose order, uneven filling of the orbitals or slight distortion can give a site a gradient or an asymmetry that the structure's symmetry forbids. Where it makes a site's atoms differ, the largest is given. An NQR line leaves out the hyperfine field of that order, which would split it.", "The remaining notes are on the crystal's structure and ground state.", "The ground state's moments on neptunium are the spins alone, without the orbital moments that spin–orbit coupling brings. The real moments on neptunium, and their order, may be quite different, or they may vanish.", "With spin–orbit coupling a gap in r²SCAN+U is usually too narrow, so it needn't be nearer the real one than the gap without.", "r²SCAN+U can choose the wrong magnetic order, or give one to a crystal that really has none.", "With a U, an order of the f orbitals can distort a crystal far more than it really does."], "caution": "Some of these results are doubtful; see the notes after them.", "values": {"sites": {"K": {"Vzz_1e21_V_per_m2": -0.62, "asymmetry": 0.54, "Vzz_axis": "at 22° to its shortest bond (to O)", "isotope": "39K", "quadrupole_coupling_size_MHz": 0.904, "highest_NQR_line_MHz": 0.474}, "Cd": {"Vzz_1e21_V_per_m2": -5.28, "asymmetry": 0.41}, "Np1": {"Vzz_1e21_V_per_m2": null}, "Np2": {"Vzz_1e21_V_per_m2": null}, "Np3": {"Vzz_1e21_V_per_m2": null}, "O1": {"Vzz_1e21_V_per_m2": 4.52, "asymmetry": 0.74, "isotope": "17O", "quadrupole_coupling_size_MHz": 2.8, "highest_NQR_line_MHz": 0.773}, "O2": {"Vzz_1e21_V_per_m2": 5.15, "asymmetry": 0.45, "isotope": "17O", "quadrupole_coupling_size_MHz": 3.19, "highest_NQR_line_MHz": 0.922}, "O3": {"Vzz_1e21_V_per_m2": 5.24, "asymmetry": 0.5, "isotope": "17O", "quadrupole_coupling_size_MHz": 3.25, "highest_NQR_line_MHz": 0.932}, "O4": {"Vzz_1e21_V_per_m2": 4.65, "asymmetry": 0.84, "isotope": "17O", "quadrupole_coupling_size_MHz": 2.88, "highest_NQR_line_MHz": 0.781}, "O5": {"Vzz_1e21_V_per_m2": -4.0, "asymmetry": 0.92, "isotope": "17O", "quadrupole_coupling_size_MHz": 2.47, "highest_NQR_line_MHz": 0.663}, "O6": {"Vzz_1e21_V_per_m2": 4.85, "asymmetry": 0.7, "isotope": "17O", "quadrupole_coupling_size_MHz": 3.0, "highest_NQR_line_MHz": 0.835}}}, "structure": {"cell": {"a": 7.569, "b": 7.675, "c": 7.732, "alpha": 62.69, "beta": 63.36, "gamma": 63.35}, "sites": [["K", "2i", 0.4664, 0.6744, 0.695], ["Cd", "1a", 0, 0, 0], ["Np", "1b", 0, 0, 0.5], ["Np", "1c", 0, 0.5, 0], ["Np", "1d", 0.5, 0, 0], ["O", "2i", 0.0687, 0.6718, 0.7082], ["O", "2i", 0.082, 0.0556, 0.6583], ["O", "2i", 0.089, 0.6581, 0.0515], ["O", "2i", 0.2899, 0.9238, 0.3346], ["O", "2i", 0.3221, 0.3023, 0.9302], ["O", "2i", 0.341, 0.9318, 0.9229]], "relaxed_in": "r²SCAN+U (U = 1 eV on Np)", "starting_structure": "a calculated one from the Alexandria database"}, "ground_state": {"method": "r²SCAN+U", "program": "dft", "energy_above_hull_meV_per_atom": 100, "magnetic_order": "ferromagnetic", "kind_of_order_is_decided_in_this_method": false}, "notes_on_the_results": {"notes": ["In 10²¹ V/m², Vzz comes out as +58.5 (asymmetry 0.78) at Np1, +62.5 (asymmetry 0.61) at Np2 and −38.8 (asymmetry 0.83) at Np3. That isn't given as a value, since the f shell may be partly filled, and this calculation can't be relied on for which of its orbitals are filled.", "Where the asymmetry is near 1, Vzz's sign and axis say little.", "The remaining notes are on the crystal's structure and ground state.", "The crystal's relaxation moved far from the starting structure.", "The crystal's relaxation began in space group R-3m with 18 atoms in the primitive cell, and didn't keep that symmetry.", "The magnetic order is undecided, since the lowest states are too close to rank with confidence. The spins lie 7.6 Å or more apart and hardly couple, so they would be paramagnetic at all but the lowest temperatures.", "The electrons with a U may settle in several states, and this is the lowest that a search found in this cell."]}, "run_times": {"this_property": ["r²SCAN+U single point with electric field gradients (18 atoms, 144 k-points, spin-polarised): 2.6 min on 16 vCPUs (Intel Xeon)."]}}